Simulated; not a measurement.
{"formula": "MnFePd6", "space_group": "P4/mmm", "property": "magnetic ground state among collinear orders", "method": {"name": "r²SCAN", "program": "dft", "known_error": "On metals of V to Ni other than oxides and halides in our tests, it told rightly whether a magnet has a net moment or is an antiferromagnet in 82 of 96, made strong magnets' net moments 14% too large on average, and gave moments to 13 of 22 that have no magnetic order. Its competing phases and elements may have used any of our builds. Put on one zero, their energies agreed within 0.13 meV per atom in nine of ten, but about one magnetic run in fifty ended in another state."}, "notes": ["The moments are spins alone, and a site's is that within a sphere whose radius is about 0.4 of its atom's shortest bond.", "A label such as Pd1 counts that element's sites, in the structure's order.", "Moments that are too large can reverse the polarisation's sign, as they do in iron.", "In our tests r²SCAN made most magnetic metals' net moments too large, a few by over half. A weak moment can be several times too large, and even a large one may not be real."], "caution": "Some of these results are doubtful; see the notes after them.", "values": {"magnetic_order": "ferromagnetic", "kind_of_order_is_decided_in_this_method": true, "net_moment_μB_per_formula_unit": 9.28, "magnetisation_T": 0.93, "site_moments_μB": {"Mn": 4.14, "Fe": 3.54, "Pd1": 0.27, "Pd2": 0.33, "Pd3": 0.31}, "spin_polarisation_at_fermi_level_percent": -45, "list_of_orders": [{"order": "parallel spins", "energy_meV_per_magnetic_atom": 0}, {"order": "spins opposed in half of the Fe–Mn pairs at 3.88 Å and none of the Mn–Mn pairs at 3.88 Å", "energy_meV_per_magnetic_atom": 70}, {"order": "spins opposed in none of the Fe–Mn pairs at 3.88 Å and all of the Mn–Mn pairs at 3.88 Å", "energy_meV_per_magnetic_atom": 77}, {"order": "Fe opposed to Mn (spins opposed in all of the Fe–Mn pairs at 3.88 Å and none of the Mn–Mn pairs at 3.88 Å)", "energy_meV_per_magnetic_atom": 87}]}, "structure": {"cell": {"a": 3.88, "c": 7.751}, "sites": [["Mn", "1a", 0, 0, 0], ["Fe", "1b", 0, 0, 0.5], ["Pd", "1c", 0.5, 0.5, 0], ["Pd", "1d", 0.5, 0.5, 0.5], ["Pd", "4i", 0, 0.5, 0.2548]], "relaxed_in": "r²SCAN", "starting_structure": "a calculated one from the Materials Project"}, "ground_state": {"method": "r²SCAN", "program": "dft", "energy_above_hull_meV_per_atom": 0}, "notes_on_the_results": {"notes": ["By their coarse meshes of k-points, the list's energies can be several meV off.", "The polarisation is averaged over about 0.1 eV, and is negative since it favours the minority spin.", "This is the lowest state found from 12 collinear starts. The list's distances and energies, per Mn or Fe atom, are from rougher runs with fewer k-points, on the structure relaxed from parallel spins. With the two compared states relaxed and with the full k-points, the best other state lies 67 meV per Mn or Fe atom higher. The list leaves out further states, from +95 up."]}}